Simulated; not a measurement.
{"formula": "PtPb4", "space_group": "P4/nbm", "property": "orbital make-up of the electronic states", "method": {"name": "r²SCAN, with Löwdin's projections of the states", "program": "our DFT code", "known_error": "In our tests on 61 crystals, our DFT code and VASP agreed within 0.05 eV on a centre and 1 point on a share nine times in ten, but another choice of orbitals often changes a share by 10 to 60% of itself, and typically moves a centre by 0.1 eV, or by 0.3 for an early metal's d and 0.7 for a metal's p."}, "notes": ["Our DFT code projects the states on free atoms' orbitals, made orthogonal by Löwdin's method, and our own script averages over energy, so counts and shares are approximate.", "A shell's centre is the mean energy of the middle 80% of its filled states, over all its element's atoms, and its marks are the means around their 10% and 90% points. Its count includes its share of the bonds, so a formally empty shell has one too.", "Energies are from the Fermi level, and states are counted down to −12 eV, or −17 for Pb 6s and Pb 6p. A shell may have gaps between its marks, so its centre is a mean and needn't be a level. Weight in a distant band can pull a mark far out, and the centre too.", "Densities of states are of both spins, and are converged to about 5%, except beside narrow peaks and in dips. Those at the Fermi level are averaged over about 0.1 eV, so beside a steep edge they take in its tail.", "The rest of the states lies in shells that aren't named, such as most elements' outer s, or in no orbital, as between the atoms. Most metals' empty p shells aren't projected on, so their neighbours' counts and shares take in part of that weight.", "These states are calculated without spin–orbit coupling, which would split Pb 6p and Pt 5d."], "values": {"filled_shells": {"Pt 5d": {"electrons_per_atom": 9.1, "centre_eV": -3.24, "lower_mark_eV": -4.6, "upper_mark_eV": -1.9}, "Pb 6s": {"electrons_per_atom": 1.8, "centre_eV": -8.28, "lower_mark_eV": -10.7, "upper_mark_eV": -3.2}, "Pb 6p": {"electrons_per_atom": 2.2, "centre_eV": -2.97, "lower_mark_eV": -8.5, "upper_mark_eV": -0.5}}, "states_at_the_fermi_level_per_eV_per_atom": 0.47, "mean_states_per_eV_per_atom_in_ranges_from_the_fermi_level": {"−1.5 to 0 eV": 0.48, "−0.3 to 0 eV": 0.45, "0 to 0.3 eV": 0.54, "0 to 1.5 eV": 0.44}, "shares_at_the_fermi_level_percent": {"Pb 6p": 74, "Pb 6s": 11, "Pt 5d": 10, "the rest": 4}, "states_at_the_fermi_level_per_eV_per_atom_of_its_element": {"Pt 5d": 0.24, "Pb 6s": 0.065, "Pb 6p": 0.43}}, "structure": {"origin_choice": 2, "cell": {"a": 6.74, "c": 6.069}, "sites": [["Pt", "2a", 0.25, 0.25, 0], ["Pb", "8m", 0.0753, 0.9247, 0.2517]], "relaxed_in": "r²SCAN", "starting_structure": "a measured one from the Crystallography Open Database"}, "ground_state": {"method": "r²SCAN", "program": "our DFT code", "energy_above_hull_meV_per_atom": 0, "magnetic_order": "none"}, "notes_on_the_results": {"notes": ["Within 1.5 eV of the Fermi level the density of states, per eV and atom and averaged over about 0.1 eV, is highest (0.60) at −0.80 eV. Within 1.5 eV of the Fermi level it is lowest (0.27) at +1.10 eV."]}, "run_times": {"this_property": ["Our DFT code, r²SCAN single point with density of states (10 atoms, 6×6×6 k-mesh, 1,100-point k-mesh for the density of states): 23 s on 16 vCPUs (AMD EPYC)."]}}